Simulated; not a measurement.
{"formula": "K6O(AsO4)Cl", "space_group": "F-43m", "property": "spin–orbit splittings at the band edges", "method": {"name": "r²SCAN with spin–orbit coupling", "program": "dft", "known_error": "In our tests on 11 semiconductors with no atom heavier than tellurium, r²SCAN's split-off energies were typically 5% under the measured ones (in Carrier and Wei, arXiv:cond-mat/0403409), while its gaps are usually too narrow, and its spin splittings have had only one test against measurement (Sakano et al., arXiv:1205.3005)."}, "notes": ["The bands, and so the gap, were made self-consistent with spin–orbit coupling, with no atom moved.", "The remaining notes are on the crystal's structure and ground state.", "The gap in r²SCAN is typically 20 to 30% too narrow, by our tests."], "structure": {"cell": {"a": 10.681}, "sites": [["K", "24f", 0.2375, 0, 0], ["As", "4c", 0.25, 0.25, 0.25], ["O", "4a", 0, 0, 0], ["O", "16e", 0.3419, 0.3419, 0.3419], ["Cl", "4d", 0.75, 0.75, 0.75]], "relaxed_in": "r²SCAN", "starting_structure": "a calculated one, made by putting other elements into a structure from the Materials Project or the Crystallography Open Database and relaxing it with the learned potential PET-OMat"}, "values": {"r²SCAN_gap_without_the_coupling_eV": 2.14, "r²SCAN_gap_with_the_coupling_eV": 2.13, "valence_top_at": "L", "conduction_bottom_at": "Γ", "valence_spin_splitting_meV": 0, "valence_spin_splitting_coefficient_α_eV_Å": "under 0.05", "conduction_spin_splitting_meV": 0, "conduction_spin_splitting_coefficient_α_eV_Å": "under 0.05"}, "ground_state": {"method": "r²SCAN", "program": "dft", "energy_above_hull_meV_per_atom": 46, "magnetic_order": "none"}, "notes_on_the_results": {"notes": ["Without the coupling, the valence edge at L has three levels within 79 meV. With it, the second pair of levels there lies 13 meV lower than the first, and the third 88 meV lower. The closest fit to one threefold level has a split-off energy of 21 meV. That doesn't count as a value, since unrelated levels can fit so small an energy by chance.", "Without the coupling, the conduction edge isn't a threefold level that lies clear of the other bands, so it gets no split-off energy.", "Spins at the valence edge: the band's two branches lie within 1 meV of each other. Near L they have no splitting that is linear in k, or one with a coefficient under 0.05 eV Å.", "Spins at the conduction edge: the band's two branches lie within 1 meV of each other. Near Γ they have no splitting that is linear in k, or one with a coefficient under 0.05 eV Å."]}, "run_times": {"this_property": ["r²SCAN+SOC single point with band energies (13 atoms, 3×3×3 k-mesh, with a search for the band edges over many further k-points): 26 s on 16 vCPUs (Intel Xeon)."]}}